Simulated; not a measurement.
{"formula": "BaNiS2", "space_group": "P4/nmm", "property": "relaxed structure and formation energy", "method": {"name": "r²SCAN", "program": "dft", "known_error": "On magnetic metals in our tests, it missed measured formation enthalpies by 0.08 eV per atom and volumes by 2% on average. Its competing phases and elements may have used any of our builds. Put on one zero, their energies agreed within 0.13 meV per atom in nine of ten, but about one magnetic run in fifty ended in another state."}, "notes": ["A learned potential took the relaxation's first steps, and DFT finished it. No distortion of lower symmetry was looked for, except any that an order of spins or orbitals brings, so the crystal may be unstable against one.", "The hull is built from a list of measured and predicted phases of these elements, in the same method. Most of those were relaxed by a learned potential and then loosely by DFT, which in a few left the potential's cell as it was.", "In our tests the cohesive energies of 22 transition metals missed by 0.4 eV per atom on average, and a compound carries its elements' errors in proportion.", "The states at the Fermi level are averaged over about 0.1 eV.", "A label such as S1 counts that element's sites, in the structure's order.", "The formation energy is relative to bcc Ba, ferromagnetic fcc Ni and orthorhombic S₈.", "Without a U, r²SCAN can turn an insulating sulfide or selenide with moments into a metal, as r²SCAN did GaV₄S₈ in our tests, though most such metals had no gap in HSE06 either.", "r²SCAN can give a metal moments that are too large, or that the real one lacks, and can choose the wrong order."], "caution": "Some of these results are doubtful; see the notes after them.", "values": {"formation_energy_eV_per_atom": -1.435, "energy_above_hull_meV_per_atom": 22, "cohesive_energy_eV_per_atom": 4.58, "band_gap_eV": 0.0, "states_at_fermi_level_per_eV_per_atom": 0.3, "unenhanced_sommerfeld_coefficient_mJ_per_K2_per_mol_of_atoms": 0.7, "density_g_per_cm3": 4.82, "volume_Å3_per_atom": 22.39, "magnetic_order": "antiferromagnetic", "kind_of_order_is_decided_in_this_method": true, "net_moment_μB_per_formula_unit": 0.0, "dimensions_of_bonding": 3, "is_polar": false, "nearest_neighbours_Å": {"Ni–S": 2.3, "Ba–S": 3.14}, "neighbours": {"Ba": "9 S (1 at 3.14, 4 at 3.19 and 4 at 3.52 Å) and 1 Ni at 3.44 Å", "Ni": "5 S (1 at 2.30 and 4 at 2.36 Å) [NiS₅ square pyramid]", "S1": "4 Ni at 2.36 Å and 4 Ba at 3.52 Å", "S2": "1 Ni at 2.30 Å and 5 Ba (1 at 3.14 and 4 at 3.19 Å)"}, "shortest_distances_of_other_pairs_Å": {"Ni–Ni": 3.5}, "lowest_mixture_of_other_formulas": [{"formula": "BaS", "space_group": "Fm-3m", "share_of_atoms": 0.5, "formation_energy_eV_per_atom": -2.428, "structure_is_from": "the Materials Project"}, {"formula": "NiS", "space_group": "P6_3/mmc", "share_of_atoms": 0.5, "formation_energy_eV_per_atom": -0.486}], "energy_above_that_mixture_meV_per_atom": 22}, "measured": ["Measured at an unlisted temperature: a = 4.430 Å and c = 8.893 Å (Grey and Steinfink, Journal of the American Chemical Society 92, 5093, 1970; COD 4123984). The relaxed volume is 2.6% larger. In the measured cell, the relaxed fractional coordinates put every atom within 0.05 Å of its measured place.", "Measurements find no magnetic order, down to 2 K, by magnetisation measurements, on a powder (Schueller et al., Physical Review Materials, 2020).", "The measured Debye temperature is 311 K, from the low-temperature heat capacity, on single crystals (Santos-Cottin et al., arXiv:1510.03458, 2015).", "The measured resistivity is about 200 μΩ cm, in the basal plane, at 300 K, by a four-probe technique, on single crystals (Santos-Cottin et al., arXiv:1510.03458, 2015).", "The measured Sommerfeld coefficient is 2.15 mJ/K² per mole of formula units, below 8 K, by relaxation calorimetry, on single crystals (Santos-Cottin et al., arXiv:1510.03458, 2015).", "Measured: Sommerfeld coefficient 0.537 mJ/(K² mol of atoms) (below 8 K, by relaxation calorimetry, on single crystals).", "Measured: density 4.94 g/cm³ (tetragonal, single crystal, directly measured density).", "Measured: volume 21.82 Å³/atom (diffraction)."], "structure": {"origin_choice": 2, "cell": {"a": 4.489, "c": 8.887}, "sites": [["Ba", "2c", 0.25, 0.25, 0.3044], ["Ni", "2c", 0.25, 0.25, 0.9168], ["S", "2a", 0.75, 0.25, 0], ["S", "2c", 0.25, 0.25, 0.6579]], "relaxed_in": "r²SCAN", "before_relaxation": {"source": "a measured one from the Crystallography Open Database", "space_group": "P4/nmm", "origin_choice": 2, "cell": {"a": 4.43, "c": 8.893}, "sites": [["Ba", "2c", 0.25, 0.25, 0.3048], ["Ni", "2c", 0.25, 0.25, 0.9135], ["S", "2a", 0.75, 0.25, 0], ["S", "2c", 0.25, 0.25, 0.6528]]}}, "notes_on_the_results": {"notes": ["Through its 9 S, Ba shares faces with 4 Ba and 5 Ni, edges with 8 Ba, and corners with 4 Ba and 5 Ni. Through its 5 S, Ni shares faces with 5 Ba, edges with 4 Ni, and corners with 5 Ba and 4 Ni (Ni–S–Ni 144°).", "Another structure of this formula, one built by analogy with a form of BaPdS₂, in space group Cmcm, lies 1 meV per atom above the crystal, which counts as a tie, and its volume is about 7% larger.", "The relaxed crystal is itself among the listed phases, one from the Materials Project, and the Materials Project or the COD lists a sample in its space group.", "In its magnetic order, a distortion strains the crystal by up to 0.3%, which is averaged out in the structure that is given.", "It has no gap, as the valence and conduction bands overlap, by at least 0.33 eV."]}, "run_times": {"relaxation_and_ground_state": ["r²SCAN single point, 6 runs (8 atoms): from 8 s (64 k-points, spin-polarised) to 27 s (486 k-points, spin-polarised) on 4 vCPUs (AMD EPYC), summing to 93 s.", "r²SCAN single point, 6 runs (16 atoms, spin-polarised): from 6 s (144 k-points, light settings) to 18 s (240 k-points) on 16 vCPUs (AMD EPYC), summing to 71 s.", "r²SCAN relaxation, 2 runs (spin-polarised): 14 s (8 atoms, 216 k-points, 7 steps) and 19 s (16 atoms, 108 k-points, 5 steps) on 16 vCPUs (AMD EPYC).", "r²SCAN single point with band energies, 3 runs (16 atoms, 240 k-points, spin-polarised): from 22 s (bands at 17 k-points) to 36 s (bands at 123 k-points) on 16 vCPUs (AMD EPYC), summing to 84 s.", "Together these used 56 vCPU-minutes."]}}